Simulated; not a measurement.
{"material": "amorphous Mg₂Sc₂O₅ on 4H-SiC", "family": "amorphous insulators on GaN and silicon carbide", "design": {"channel": "4H-SiC", "host": "Mg", "guest": "Sc", "share": 0.5, "nitrogen": 0}, "what": "one periodic stack of amorphous Mg₂Sc₂O₅ and 4H-SiC(0001), with two interfaces", "formula": "Mg24Sc24C120H24O72Si120", "method": "Quenched from the melt with the learned potential PET-MAD, and partly relaxed in r²SCAN with the channel's inner planes held. The barriers use this stack's line-up, HSE06 edges for the channel, and dielectric-dependent PBE0 edges for the vibrating glass. The channel is two mirrored halves, whose backs are capped with hydrogen and face each other across a gap.", "check_against_measurements": {"summary": "Barriers for holes were compared with 18 photoemission values from three groups, mostly of simple oxides on GaN. A change of insulator within one group's values was 0.63 eV off, against 1.03 eV for predicting no change, but among the metal oxides alone it was hardly better than predicting no change. Barriers for electrons failed the same check (1.6 eV off, no better than no change), and oxynitrides, the interface's own dipole and the other properties are unchecked.", "properties": {"barrier for holes": {"bar": "missed, with an error in a change of 0.63 eV, where 0.5 was allowed and predicting no change gives 1.03", "least_change_taken_as_resolved": "0.65 eV"}}, "failed": {"barrier for electrons": "an error in a change of 1.63 eV, against a bar of 0.50 and 1.60 for predicting no change"}}, "known_limit": "Against 12 measured cases on GaN and SiC, ten of this method's conduction edges were within about 0.8 eV, as often high as low. MgO's was about 3 eV too low, and that of an oxide of Al and Ti 1.5 eV too high. So a change in the barrier for electrons between insulators was no better than predicting none.", "caveats": ["By our own rule, a cell is partly crystallised if its cations' strongest Bragg peak is over half a perfect crystal's. Glassy ones have 0.15 to 0.4 of it, and some lie between.", "The hybrid's gaps of these glasses can miss those of real films by about 2 eV either way. Silica's is 9.9 eV against a measured 8.9 (Afanas'ev and Stesmans, 2000), and MgO's barriers on GaN are 2.3 eV for holes and 0.1 for electrons, against a measured 1.2 and 2.8 (Supardan and colleagues, 2019)."], "quench_ps": 13.8, "partly_crystallised": false, "strongest_bragg_peak_of_the_cations": 0.31, "barriers_ev": {"electrons": 0.834, "holes": 1.806}, "r2scan_gap_at_one_k_point_ev": 2.769, "largest_force_left_ev_angstrom": 0.22, "structure_from_learned_potential": {"lattice_angstrom": [[9.228, 5.328, 0.0], [-9.228, 5.328, 0.0], [0.0, 0.0, 45.661]], "sites_fractional": [["Si", 0.0005, 0.5031, 0.5988], ["Si", 0.168, 0.8392, 0.6], ["Si", 0.0021, 0.0051, 0.6004], ["Si", 0.1669, 0.3367, 0.5999], ["Si", 0.3349, 0.6717, 0.6004], ["Si", 0.3346, 0.1706, 0.6009], ["Si", 0.5014, 0.505, 0.6014], ["Si", 0.6666, 0.8372, 0.5999], ["Si", 0.5002, 0.0054, 0.5997], ["Si", 0.6675, 0.3385, 0.601], ["Si", 0.8327, 0.6707, 0.5995], ["Si", 0.8359, 0.1711, 0.5999], ["C", 0.168, 0.6714, 0.5864], ["C", 0.3338, 0.0044, 0.5863], ["C", 0.1681, 0.1701, 0.5867], ["C", 0.3347, 0.5039, 0.587], ["C", 0.5009, 0.8379, 0.5865], ["C", 0.5009, 0.3378, 0.5872], ["C", 0.6661, 0.67, 0.5866], ["C", 0.8345, 0.003, 0.5865], ["C", 0.6682, 0.1715, 0.5868], ["C", 0.8331, 0.5037, 0.5863], ["C", 0.0005, 0.8373, 0.5866], ["C", 0.0012, 0.3364, 0.5858], ["Si", 0.1671, 0.6676, 0.545], ["Si", 0.3333, 0.0007, 0.545], ["Si", 0.1669, 0.1671, 0.5451], ["Si", 0.3338, 0.5006, 0.5453], ["Si", 0.5, 0.834, 0.545], ["Si", 0.5, 0.3341, 0.5454], ["Si", 0.6661, 0.6669, 0.545], ["Si", 0.8335, 0.0004, 0.545], ["Si", 0.6669, 0.1677, 0.5452], ["Si", 0.8329, 0.5004, 0.5449], ["Si", 0.0001, 0.8341, 0.545], ["Si", 0.0001, 0.3336, 0.5447], ["C", 0.1667, 0.5, 0.5314], ["C", 0.3333, 0.8333, 0.5314], ["C", 0.1667, 1.0, 0.5314], ["C", 0.3333, 0.3333, 0.5314], ["C", 0.5, 0.6667, 0.5314], ["C", 0.5, 0.1667, 0.5314], ["C", 0.6667, 0.5, 0.5314], ["C", 0.8333, 0.8333, 0.5314], ["C", 0.6667, 1.0, 0.5314], ["C", 0.8333, 0.3333, 0.5314], ["C", 0.0, 0.6667, 0.5314], ["C", 0.0, 0.1667, 0.5314], ["Si", 0.1667, 0.5, 0.4899], ["Si", 0.3333, 0.8333, 0.4899], ["Si", 0.1667, 1.0, 0.4899], ["Si", 0.3333, 0.3333, 0.4899], ["Si", 0.5, 0.6667, 0.4899], ["Si", 0.5, 0.1667, 0.4899], ["Si", 0.6667, 0.5, 0.4899], ["Si", 0.8333, 0.8333, 0.4899], ["Si", 0.6667, 1.0, 0.4899], ["Si", 0.8333, 0.3333, 0.4899], ["Si", 0.0, 0.6667, 0.4899], ["Si", 0.0, 0.1667, 0.4899], ["C", 0.1667, 0.6667, 0.4761], ["C", 0.3333, 0.0, 0.4761], ["C", 0.1667, 0.1667, 0.4761], ["C", 0.3333, 0.5, 0.4761], ["C", 0.5, 0.8333, 0.4761], ["C", 0.5, 0.3333, 0.4761], ["C", 0.6667, 0.6667, 0.4761], ["C", 0.8333, 0.0, 0.4761], ["C", 0.6667, 0.1667, 0.4761], ["C", 0.8333, 0.5, 0.4761], ["C", 0.0, 0.8333, 0.4761], ["C", 0.0, 0.3333, 0.4761], ["Si", 0.1667, 0.6667, 0.4347], ["Si", 0.3333, 0.0, 0.4347], ["Si", 0.1667, 0.1667, 0.4347], ["Si", 0.3333, 0.5, 0.4347], ["Si", 0.5, 0.8333, 0.4347], ["Si", 0.5, 0.3333, 0.4347], ["Si", 0.6667, 0.6667, 0.4347], ["Si", 0.8333, 0.0, 0.4347], ["Si", 0.6667, 0.1667, 0.4347], ["Si", 0.8333, 0.5, 0.4347], ["Si", 0.0, 0.8333, 0.4347], ["Si", 0.0, 0.3333, 0.4347], ["C", 1.0, 0.5, 0.4211], ["C", 0.1667, 0.8333, 0.4211], ["C", 0.0, 0.0, 0.4211], ["C", 0.1667, 0.3333, 0.4211], ["C", 0.3333, 0.6667, 0.4211], ["C", 0.3333, 0.1667, 0.4211], ["C", 0.5, 0.5, 0.4211], ["C", 0.6667, 0.8333, 0.4211], ["C", 0.5, 1.0, 0.4211], ["C", 0.6667, 0.3333, 0.4211], ["C", 0.8333, 0.6667, 0.4211], ["C", 0.8333, 0.1667, 0.4211], ["Si", 1.0, 0.5, 0.3796], ["Si", 0.1667, 0.8333, 0.3796], ["Si", 0.0, 0.0, 0.3796], ["Si", 0.1667, 0.3333, 0.3796], ["Si", 0.3333, 0.6667, 0.3796], ["Si", 0.3333, 0.1667, 0.3796], ["Si", 0.5, 0.5, 0.3796], ["Si", 0.6667, 0.8333, 0.3796], ["Si", 0.5, 1.0, 0.3796], ["Si", 0.6667, 0.3333, 0.3796], ["Si", 0.8333, 0.6667, 0.3796], ["Si", 0.8333, 0.1667, 0.3796], ["C", 0.1667, 0.6667, 0.3658], ["C", 0.3333, 0.0, 0.3658], ["C", 0.1667, 0.1667, 0.3658], ["C", 0.3333, 0.5, 0.3658], ["C", 0.5, 0.8333, 0.3658], ["C", 0.5, 0.3333, 0.3658], ["C", 0.6667, 0.6667, 0.3658], ["C", 0.8333, 0.0, 0.3658], ["C", 0.6667, 0.1667, 0.3658], ["C", 0.8333, 0.5, 0.3658], ["C", 0.0, 0.8333, 0.3658], ["C", 0.0, 0.3333, 0.3658], ["H", 0.1667, 0.6667, 0.3423], ["H", 0.3333, 0.0, 0.3423], ["H", 0.1667, 0.1667, 0.3423], ["H", 0.3333, 0.5, 0.3423], ["H", 0.5, 0.8333, 0.3423], ["H", 0.5, 0.3333, 0.3423], ["H", 0.6667, 0.6667, 0.3423], ["H", 0.8333, 0.0, 0.3423], ["H", 0.6667, 0.1667, 0.3423], ["H", 0.8333, 0.5, 0.3423], ["H", 0.0, 0.8333, 0.3423], ["H", 0.0, 0.3333, 0.3423], ["Si", 0.0007, 0.505, 0.9998], ["Si", 0.1649, 0.8357, 0.0025], ["Si", 0.9948, 0.0009, 0.997], ["Si", 0.1692, 0.3322, 0.9998], ["Si", 0.3302, 0.6649, 0.9996], ["Si", 0.3327, 0.1646, 0.9992], ["Si", 0.5025, 0.5024, 0.0001], ["Si", 0.6667, 0.8338, 0.9998], ["Si", 0.4983, 0.9993, 0.9996], ["Si", 0.6658, 0.3358, 0.9986], ["Si", 0.8328, 0.6675, 0.0025], ["Si", 0.8342, 0.171, 0.0012], ["C", 0.1665, 0.6679, 0.0143], ["C", 0.335, 0.0014, 0.0141], ["C", 0.1641, 0.1635, 0.0125], ["C", 0.3336, 0.5003, 0.0135], ["C", 0.4986, 0.8328, 0.0128], ["C", 0.4992, 0.3331, 0.0133], ["C", 0.6664, 0.6687, 0.0145], ["C", 0.8324, 0.0019, 0.0133], ["C", 0.6646, 0.1678, 0.013], ["C", 0.8327, 0.4993, 0.0138], ["C", 0.9979, 0.8375, 0.0141], ["C", 0.0033, 0.3376, 0.0132], ["Si", 0.1666, 0.6665, 0.0554], ["Si", 0.3343, 0.0008, 0.0554], ["Si", 0.1659, 0.1656, 0.0546], ["Si", 0.3333, 0.5, 0.055], ["Si", 0.4997, 0.8332, 0.0549], ["Si", 0.4998, 0.3331, 0.0548], ["Si", 0.6663, 0.667, 0.0555], ["Si", 0.8336, 0.0001, 0.0549], ["Si", 0.6658, 0.1669, 0.0549], ["Si", 0.8331, 0.4994, 0.0553], ["Si", 0.9995, 0.835, 0.0554], ["Si", 0.001, 0.3345, 0.055], ["C", 0.1667, 0.5, 0.0688], ["C", 0.3333, 0.8333, 0.0688], ["C", 0.1667, 1.0, 0.0688], ["C", 0.3333, 0.3333, 0.0688], ["C", 0.5, 0.6667, 0.0688], ["C", 0.5, 0.1667, 0.0688], ["C", 0.6667, 0.5, 0.0688], ["C", 0.8333, 0.8333, 0.0688], ["C", 0.6667, 1.0, 0.0688], ["C", 0.8333, 0.3333, 0.0688], ["C", 0.0, 0.6667, 0.0688], ["C", 0.0, 0.1667, 0.0688], ["Si", 0.1667, 0.5, 0.1103], ["Si", 0.3333, 0.8333, 0.1103], ["Si", 0.1667, 1.0, 0.1103], ["Si", 0.3333, 0.3333, 0.1103], ["Si", 0.5, 0.6667, 0.1103], ["Si", 0.5, 0.1667, 0.1103], ["Si", 0.6667, 0.5, 0.1103], ["Si", 0.8333, 0.8333, 0.1103], ["Si", 0.6667, 1.0, 0.1103], ["Si", 0.8333, 0.3333, 0.1103], ["Si", 0.0, 0.6667, 0.1103], ["Si", 0.0, 0.1667, 0.1103], ["C", 0.1667, 0.6667, 0.1241], ["C", 0.3333, 0.0, 0.1241], ["C", 0.1667, 0.1667, 0.1241], ["C", 0.3333, 0.5, 0.1241], ["C", 0.5, 0.8333, 0.1241], ["C", 0.5, 0.3333, 0.1241], ["C", 0.6667, 0.6667, 0.1241], ["C", 0.8333, 0.0, 0.1241], ["C", 0.6667, 0.1667, 0.1241], ["C", 0.8333, 0.5, 0.1241], ["C", 0.0, 0.8333, 0.1241], ["C", 0.0, 0.3333, 0.1241], ["Si", 0.1667, 0.6667, 0.1654], ["Si", 0.3333, 0.0, 0.1654], ["Si", 0.1667, 0.1667, 0.1654], ["Si", 0.3333, 0.5, 0.1654], ["Si", 0.5, 0.8333, 0.1654], ["Si", 0.5, 0.3333, 0.1654], ["Si", 0.6667, 0.6667, 0.1654], ["Si", 0.8333, 0.0, 0.1654], ["Si", 0.6667, 0.1667, 0.1654], ["Si", 0.8333, 0.5, 0.1654], ["Si", 0.0, 0.8333, 0.1654], ["Si", 0.0, 0.3333, 0.1654], ["C", 1.0, 0.5, 0.1791], ["C", 0.1667, 0.8333, 0.1791], ["C", 0.0, 0.0, 0.1791], ["C", 0.1667, 0.3333, 0.1791], ["C", 0.3333, 0.6667, 0.1791], ["C", 0.3333, 0.1667, 0.1791], ["C", 0.5, 0.5, 0.1791], ["C", 0.6667, 0.8333, 0.1791], ["C", 0.5, 1.0, 0.1791], ["C", 0.6667, 0.3333, 0.1791], ["C", 0.8333, 0.6667, 0.1791], ["C", 0.8333, 0.1667, 0.1791], ["Si", 1.0, 0.5, 0.2206], ["Si", 0.1667, 0.8333, 0.2206], ["Si", 0.0, 0.0, 0.2206], ["Si", 0.1667, 0.3333, 0.2206], ["Si", 0.3333, 0.6667, 0.2206], ["Si", 0.3333, 0.1667, 0.2206], ["Si", 0.5, 0.5, 0.2206], ["Si", 0.6667, 0.8333, 0.2206], ["Si", 0.5, 1.0, 0.2206], ["Si", 0.6667, 0.3333, 0.2206], ["Si", 0.8333, 0.6667, 0.2206], ["Si", 0.8333, 0.1667, 0.2206], ["C", 0.1667, 0.6667, 0.2344], ["C", 0.3333, 0.0, 0.2344], ["C", 0.1667, 0.1667, 0.2344], ["C", 0.3333, 0.5, 0.2344], ["C", 0.5, 0.8333, 0.2344], ["C", 0.5, 0.3333, 0.2344], ["C", 0.6667, 0.6667, 0.2344], ["C", 0.8333, 0.0, 0.2344], ["C", 0.6667, 0.1667, 0.2344], ["C", 0.8333, 0.5, 0.2344], ["C", 0.0, 0.8333, 0.2344], ["C", 0.0, 0.3333, 0.2344], ["H", 0.1667, 0.6667, 0.2578], ["H", 0.3333, 0.0, 0.2578], ["H", 0.1667, 0.1667, 0.2578], ["H", 0.3333, 0.5, 0.2578], ["H", 0.5, 0.8333, 0.2578], ["H", 0.5, 0.3333, 0.2578], ["H", 0.6667, 0.6667, 0.2578], ["H", 0.8333, 0.0, 0.2578], ["H", 0.6667, 0.1667, 0.2578], ["H", 0.8333, 0.5, 0.2578], ["H", 0.0, 0.8333, 0.2578], ["H", 0.0, 0.3333, 0.2578], ["O", 0.8414, 0.1734, 0.6357], ["Sc", 0.1545, 0.4584, 0.7197], ["O", 0.2872, 0.4323, 0.7478], ["Mg", 0.1635, 0.5116, 0.6588], ["O", 0.8562, 0.4171, 0.8684], ["O", 0.5023, 0.819, 0.9031], ["Sc", 0.6083, 0.1083, 0.7803], ["Mg", 0.667, 0.171, 0.9435], ["O", 0.6892, 0.182, 0.6832], ["Mg", 0.3386, 0.1819, 0.7134], ["Sc", 0.8378, 0.846, 0.6625], ["O", 0.8339, 0.6666, 0.9667], ["Mg", 0.425, 0.3155, 0.7967], ["Mg", 0.7942, 0.0587, 0.8342], ["O", 0.3249, 0.6589, 0.9634], ["Sc", 0.7088, 0.3446, 0.834], ["O", 0.9805, 0.1825, 0.8513], ["Mg", 0.8703, 0.6048, 0.8745], ["Sc", 0.0061, 0.3602, 0.8711], ["Sc", 0.455, 0.6255, 0.7625], ["O", 0.3357, 0.1707, 0.6368], ["O", 0.2231, 0.2878, 0.8065], ["O", 0.7511, 0.1091, 0.9112], ["Mg", 0.3536, 0.3329, 0.9445], ["O", 0.0565, 0.55, 0.7444], ["Mg", 0.186, 0.6983, 0.8323], ["O", 0.0623, 0.3542, 0.9129], ["O", 0.3117, 0.1851, 0.7572], ["O", 0.6669, 0.8395, 0.6362], ["Sc", 0.0116, 0.6915, 0.9402], ["O", 0.3703, 0.7268, 0.7386], ["Sc", 0.8271, 0.1719, 0.7152], ["O", 0.9705, 0.9975, 0.9602], ["Mg", 0.0119, 0.1787, 0.664], ["O", 0.6619, 0.1265, 0.8462], ["O", 0.8323, 0.6754, 0.6358], ["O", 0.7598, 0.0636, 0.7927], ["O", 0.3114, 0.5032, 0.6849], ["O", 0.2264, 0.1091, 0.8706], ["O", 0.9997, 0.5031, 0.6345], ["O", 0.0122, 0.5233, 0.9633], ["O", 0.4932, 0.3348, 0.687], ["O", 0.51, 0.5019, 0.9646], ["O", 0.6697, 0.3384, 0.9623], ["O", 0.056, 0.6872, 0.7971], ["Sc", 0.9359, 0.1613, 0.9319], ["Sc", 0.026, 0.6779, 0.7146], ["Mg", 0.8882, 0.5208, 0.771], ["O", 0.3848, 0.9677, 0.7789], ["Sc", 0.4295, 0.924, 0.721], ["O", 0.3536, 0.8512, 0.8573], ["Sc", 0.1969, 0.9785, 0.771], ["O", 0.6697, 0.3438, 0.6371], ["Mg", 0.3246, 0.8362, 0.6611], ["O", 0.6292, 0.0767, 0.7383], ["O", 0.1644, 0.3371, 0.6359], ["O", 0.1559, 0.6694, 0.6829], ["O", 0.8315, 0.6599, 0.9138], ["O", 0.1911, 0.8495, 0.7377], ["O", 0.7219, 0.3326, 0.7893], ["O", 0.7917, 0.8433, 0.8215], ["Mg", 0.0009, 0.6701, 0.6562], ["Mg", 0.6564, 0.4918, 0.9378], ["O", 0.6789, 0.6889, 0.6877], ["O", 0.3515, 0.0216, 0.6897], ["Sc", 0.5627, 0.0092, 0.8826], ["O", 0.833, 0.0153, 0.6872], ["O", 0.1834, 0.5328, 0.8536], ["O", 0.8359, 0.185, 0.9655], ["O", 0.3358, 0.6761, 0.6362], ["Mg", 0.6308, 0.635, 0.8288], ["O", 0.1829, 0.1748, 0.6866], ["Sc", 0.8133, 0.9233, 0.7809], ["O", 0.1606, 0.8422, 0.9672], ["Sc", 0.9539, 0.7744, 0.8211], ["O", 0.4967, 0.5255, 0.7959], ["O", 0.4957, 0.9949, 0.9624], ["O", 0.5052, 0.5109, 0.6377], ["Sc", 0.3147, 0.4973, 0.823], ["O", 0.1674, 0.8444, 0.6362], ["O", 0.6714, 0.7774, 0.7536], ["Mg", 0.1251, 0.1337, 0.837], ["O", 0.5027, 0.2969, 0.8365], ["O", 0.9987, 0.3383, 0.6861], ["O", 0.0049, 0.0084, 0.6368], ["O", 0.4667, 0.5949, 0.8523], ["O", 0.3308, 0.1573, 0.9632], ["Sc", 0.3312, 0.3467, 0.6645], ["O", 0.6658, 0.829, 0.9636], ["Mg", 0.4895, 0.6769, 0.669], ["Sc", 0.4305, 0.2499, 0.8785], ["Sc", 0.227, 0.7207, 0.7676], ["O", 0.9997, 0.2635, 0.7415], ["O", 0.8523, 0.5234, 0.684], ["Sc", 0.1441, 0.2355, 0.7635], ["O", 0.4418, 0.0839, 0.9015], ["Mg", 0.8131, 0.8069, 0.943], ["O", 0.1705, 0.823, 0.9142], ["O", 0.4849, 0.3813, 0.9114], ["Sc", 0.2283, 0.9182, 0.8763], ["O", 0.0981, 0.9788, 0.8091], ["O", 0.4937, 0.8564, 0.6846], ["Mg", 0.3814, 0.689, 0.8731], ["O", 0.497, 0.0088, 0.6358], ["O", 0.0529, 0.759, 0.8562], ["O", 0.1769, 0.3306, 0.9634], ["O", 0.7753, 0.5773, 0.8355], ["O", 0.9855, 0.982, 0.7539], ["O", 0.9861, 0.83, 0.6878], ["Mg", 0.1714, 0.003, 0.6654], ["Sc", 0.829, 0.7965, 0.7258], ["Mg", 0.508, 0.1767, 0.6632], ["O", 0.8631, 0.6538, 0.7436], ["Mg", 0.1585, 0.4867, 0.9453], ["O", 0.3164, 0.6479, 0.7971], ["Sc", 0.6627, 0.0094, 0.6618], ["Mg", 0.4974, 0.8158, 0.9443], ["Sc", 0.672, 0.5072, 0.6697], ["Mg", 0.3165, 0.9877, 0.9409], ["Mg", 0.8449, 0.352, 0.662]]}, "structure_after_r2scan": {"lattice_angstrom": [[9.228, 5.328, 0.0], [-9.228, 5.328, 0.0], [0.0, 0.0, 45.661]], "sites_fractional": [["Si", 0.9987, 0.4996, 0.6001], ["Si", 0.1663, 0.8345, 0.6008], ["Si", 0.0009, 0.0001, 0.601], ["Si", 0.1657, 0.333, 0.6], ["Si", 0.3336, 0.6675, 0.6006], ["Si", 0.3336, 0.1664, 0.6007], ["Si", 0.4985, 0.5, 0.6001], ["Si", 0.667, 0.8332, 0.6003], ["Si", 0.4993, 0.0008, 0.5997], ["Si", 0.6667, 0.3326, 0.6001], ["Si", 0.833, 0.6674, 0.5998], ["Si", 0.8352, 0.168, 0.6], ["C", 0.1663, 0.6675, 0.587], ["C", 0.3326, 0.0, 0.5866], ["C", 0.1667, 0.1664, 0.587], ["C", 0.3326, 0.5003, 0.5867], ["C", 0.5006, 0.8339, 0.5868], ["C", 0.4999, 0.3335, 0.5868], ["C", 0.6659, 0.6665, 0.5866], ["C", 0.8344, 0.0, 0.5869], ["C", 0.6673, 0.1668, 0.5865], ["C", 0.8326, 0.5003, 0.5866], ["C", 1.0, 0.834, 0.5868], ["C", 0.0004, 0.3343, 0.5863], ["Si", 0.1666, 0.6669, 0.5454], ["Si", 0.333, 0.9998, 0.5452], ["Si", 0.1665, 0.1664, 0.5453], ["Si", 0.3331, 0.5, 0.5452], ["Si", 0.5001, 0.8333, 0.5452], ["Si", 0.4998, 0.3332, 0.5453], ["Si", 0.6664, 0.6665, 0.5451], ["Si", 0.8336, 0.9999, 0.5453], ["Si", 0.6668, 0.1666, 0.5451], ["Si", 0.8331, 0.5, 0.5451], ["Si", 0.0001, 0.8336, 0.5453], ["Si", 0.0001, 0.3335, 0.545], ["C", 0.1667, 0.5, 0.5314], ["C", 0.3333, 0.8333, 0.5314], ["C", 0.1667, 1.0, 0.5314], ["C", 0.3333, 0.3333, 0.5314], ["C", 0.5, 0.6667, 0.5314], ["C", 0.5, 0.1667, 0.5314], ["C", 0.6667, 0.5, 0.5314], ["C", 0.8333, 0.8333, 0.5314], ["C", 0.6667, 1.0, 0.5314], ["C", 0.8333, 0.3333, 0.5314], ["C", 0.0, 0.6667, 0.5314], ["C", 0.0, 0.1667, 0.5314], ["Si", 0.1667, 0.5, 0.4899], ["Si", 0.3333, 0.8333, 0.4899], ["Si", 0.1667, 1.0, 0.4899], ["Si", 0.3333, 0.3333, 0.4899], ["Si", 0.5, 0.6667, 0.4899], ["Si", 0.5, 0.1667, 0.4899], ["Si", 0.6667, 0.5, 0.4899], ["Si", 0.8333, 0.8333, 0.4899], ["Si", 0.6667, 1.0, 0.4899], ["Si", 0.8333, 0.3333, 0.4899], ["Si", 0.0, 0.6667, 0.4899], ["Si", 0.0, 0.1667, 0.4899], ["C", 0.1667, 0.6667, 0.4761], ["C", 0.3333, 0.0, 0.4761], ["C", 0.1667, 0.1667, 0.4761], ["C", 0.3333, 0.5, 0.4761], ["C", 0.5, 0.8333, 0.4761], ["C", 0.5, 0.3333, 0.4761], ["C", 0.6667, 0.6667, 0.4761], ["C", 0.8333, 0.0, 0.4761], ["C", 0.6667, 0.1667, 0.4761], ["C", 0.8333, 0.5, 0.4761], ["C", 0.0, 0.8333, 0.4761], ["C", 0.0, 0.3333, 0.4761], ["Si", 0.1667, 0.6667, 0.4347], ["Si", 0.3333, 0.0, 0.4347], ["Si", 0.1667, 0.1667, 0.4347], ["Si", 0.3333, 0.5, 0.4347], ["Si", 0.5, 0.8333, 0.4347], ["Si", 0.5, 0.3333, 0.4347], ["Si", 0.6667, 0.6667, 0.4347], ["Si", 0.8333, 0.0, 0.4347], ["Si", 0.6667, 0.1667, 0.4347], ["Si", 0.8333, 0.5, 0.4347], ["Si", 0.0, 0.8333, 0.4347], ["Si", 0.0, 0.3333, 0.4347], ["C", 1.0, 0.5, 0.4211], ["C", 0.1667, 0.8333, 0.4211], ["C", 0.0, 0.0, 0.4211], ["C", 0.1667, 0.3333, 0.4211], ["C", 0.3333, 0.6667, 0.4211], ["C", 0.3333, 0.1667, 0.4211], ["C", 0.5, 0.5, 0.4211], ["C", 0.6667, 0.8333, 0.4211], ["C", 0.5, 1.0, 0.4211], ["C", 0.6667, 0.3333, 0.4211], ["C", 0.8333, 0.6667, 0.4211], ["C", 0.8333, 0.1667, 0.4211], ["Si", 1.0, 0.5, 0.3796], ["Si", 0.1667, 0.8333, 0.3796], ["Si", 0.0, 0.0, 0.3796], ["Si", 0.1667, 0.3333, 0.3796], ["Si", 0.3333, 0.6667, 0.3796], ["Si", 0.3333, 0.1667, 0.3796], ["Si", 0.5, 0.5, 0.3796], ["Si", 0.6667, 0.8333, 0.3796], ["Si", 0.5, 1.0, 0.3796], ["Si", 0.6667, 0.3333, 0.3796], ["Si", 0.8333, 0.6667, 0.3796], ["Si", 0.8333, 0.1667, 0.3796], ["C", 0.1667, 0.6667, 0.3658], ["C", 0.3333, 0.0, 0.3658], ["C", 0.1667, 0.1667, 0.3658], ["C", 0.3333, 0.5, 0.3658], ["C", 0.5, 0.8333, 0.3658], ["C", 0.5, 0.3333, 0.3658], ["C", 0.6667, 0.6667, 0.3658], ["C", 0.8333, 0.0, 0.3658], ["C", 0.6667, 0.1667, 0.3658], ["C", 0.8333, 0.5, 0.3658], ["C", 0.0, 0.8333, 0.3658], ["C", 0.0, 0.3333, 0.3658], ["H", 0.1667, 0.6667, 0.3423], ["H", 0.3333, 0.0, 0.3423], ["H", 0.1667, 0.1667, 0.3423], ["H", 0.3333, 0.5, 0.3423], ["H", 0.5, 0.8333, 0.3423], ["H", 0.5, 0.3333, 0.3423], ["H", 0.6667, 0.6667, 0.3423], ["H", 0.8333, 0.0, 0.3423], ["H", 0.6667, 0.1667, 0.3423], ["H", 0.8333, 0.5, 0.3423], ["H", 0.0, 0.8333, 0.3423], ["H", 0.0, 0.3333, 0.3423], ["Si", 0.002, 0.5026, 0.9992], ["Si", 0.1651, 0.8345, 0.0019], ["Si", 0.9969, 0.0006, 0.9983], ["Si", 0.1695, 0.3304, 0.0004], ["Si", 0.3313, 0.6638, 0.9997], ["Si", 0.3332, 0.1631, 0.999], ["Si", 0.5035, 0.5006, 0.9993], ["Si", 0.6658, 0.8333, 0.001], ["Si", 0.499, 0.9973, 0.9995], ["Si", 0.666, 0.3309, 0.998], ["Si", 0.8338, 0.6671, 0.0006], ["Si", 0.8332, 0.1689, 0.0009], ["C", 0.1667, 0.6667, 0.014], ["C", 0.335, 0.9997, 0.0138], ["C", 0.1659, 0.1629, 0.013], ["C", 0.3348, 0.4991, 0.0134], ["C", 0.4978, 0.8313, 0.0135], ["C", 0.5001, 0.3316, 0.0129], ["C", 0.6677, 0.667, 0.014], ["C", 0.8331, 0.0014, 0.0137], ["C", 0.6647, 0.1654, 0.0133], ["C", 0.8331, 0.4986, 0.0126], ["C", 0.9978, 0.8352, 0.0139], ["C", 0.0029, 0.3354, 0.0132], ["Si", 0.1667, 0.6663, 0.0552], ["Si", 0.3343, 0.0005, 0.0551], ["Si", 0.1662, 0.1654, 0.0548], ["Si", 0.3337, 0.4998, 0.0548], ["Si", 0.4992, 0.8329, 0.055], ["Si", 0.5, 0.3328, 0.0545], ["Si", 0.6667, 0.6663, 0.0551], ["Si", 0.8337, 0.0003, 0.0551], ["Si", 0.6657, 0.1663, 0.0548], ["Si", 0.8331, 0.4994, 0.0546], ["Si", 0.9992, 0.8341, 0.0551], ["Si", 0.0008, 0.3342, 0.0549], ["C", 0.1667, 0.5, 0.0688], ["C", 0.3333, 0.8333, 0.0688], ["C", 0.1667, 1.0, 0.0688], ["C", 0.3333, 0.3333, 0.0688], ["C", 0.5, 0.6667, 0.0688], ["C", 0.5, 0.1667, 0.0688], ["C", 0.6667, 0.5, 0.0688], ["C", 0.8333, 0.8333, 0.0688], ["C", 0.6667, 1.0, 0.0688], ["C", 0.8333, 0.3333, 0.0688], ["C", 0.0, 0.6667, 0.0688], ["C", 0.0, 0.1667, 0.0688], ["Si", 0.1667, 0.5, 0.1103], ["Si", 0.3333, 0.8333, 0.1103], ["Si", 0.1667, 1.0, 0.1103], ["Si", 0.3333, 0.3333, 0.1103], ["Si", 0.5, 0.6667, 0.1103], ["Si", 0.5, 0.1667, 0.1103], ["Si", 0.6667, 0.5, 0.1103], ["Si", 0.8333, 0.8333, 0.1103], ["Si", 0.6667, 1.0, 0.1103], ["Si", 0.8333, 0.3333, 0.1103], ["Si", 0.0, 0.6667, 0.1103], ["Si", 0.0, 0.1667, 0.1103], ["C", 0.1667, 0.6667, 0.1241], ["C", 0.3333, 0.0, 0.1241], ["C", 0.1667, 0.1667, 0.1241], ["C", 0.3333, 0.5, 0.1241], ["C", 0.5, 0.8333, 0.1241], ["C", 0.5, 0.3333, 0.1241], ["C", 0.6667, 0.6667, 0.1241], ["C", 0.8333, 0.0, 0.1241], ["C", 0.6667, 0.1667, 0.1241], ["C", 0.8333, 0.5, 0.1241], ["C", 0.0, 0.8333, 0.1241], ["C", 0.0, 0.3333, 0.1241], ["Si", 0.1667, 0.6667, 0.1654], ["Si", 0.3333, 0.0, 0.1654], ["Si", 0.1667, 0.1667, 0.1654], ["Si", 0.3333, 0.5, 0.1654], ["Si", 0.5, 0.8333, 0.1654], ["Si", 0.5, 0.3333, 0.1654], ["Si", 0.6667, 0.6667, 0.1654], ["Si", 0.8333, 0.0, 0.1654], ["Si", 0.6667, 0.1667, 0.1654], ["Si", 0.8333, 0.5, 0.1654], ["Si", 0.0, 0.8333, 0.1654], ["Si", 0.0, 0.3333, 0.1654], ["C", 1.0, 0.5, 0.1791], ["C", 0.1667, 0.8333, 0.1791], ["C", 0.0, 0.0, 0.1791], ["C", 0.1667, 0.3333, 0.1791], ["C", 0.3333, 0.6667, 0.1791], ["C", 0.3333, 0.1667, 0.1791], ["C", 0.5, 0.5, 0.1791], ["C", 0.6667, 0.8333, 0.1791], ["C", 0.5, 1.0, 0.1791], ["C", 0.6667, 0.3333, 0.1791], ["C", 0.8333, 0.6667, 0.1791], ["C", 0.8333, 0.1667, 0.1791], ["Si", 1.0, 0.5, 0.2206], ["Si", 0.1667, 0.8333, 0.2206], ["Si", 0.0, 0.0, 0.2206], ["Si", 0.1667, 0.3333, 0.2206], ["Si", 0.3333, 0.6667, 0.2206], ["Si", 0.3333, 0.1667, 0.2206], ["Si", 0.5, 0.5, 0.2206], ["Si", 0.6667, 0.8333, 0.2206], ["Si", 0.5, 1.0, 0.2206], ["Si", 0.6667, 0.3333, 0.2206], ["Si", 0.8333, 0.6667, 0.2206], ["Si", 0.8333, 0.1667, 0.2206], ["C", 0.1667, 0.6667, 0.2344], ["C", 0.3333, 0.0, 0.2344], ["C", 0.1667, 0.1667, 0.2344], ["C", 0.3333, 0.5, 0.2344], ["C", 0.5, 0.8333, 0.2344], ["C", 0.5, 0.3333, 0.2344], ["C", 0.6667, 0.6667, 0.2344], ["C", 0.8333, 0.0, 0.2344], ["C", 0.6667, 0.1667, 0.2344], ["C", 0.8333, 0.5, 0.2344], ["C", 0.0, 0.8333, 0.2344], ["C", 0.0, 0.3333, 0.2344], ["H", 0.1667, 0.6667, 0.2578], ["H", 0.3333, 0.0, 0.2578], ["H", 0.1667, 0.1667, 0.2578], ["H", 0.3333, 0.5, 0.2578], ["H", 0.5, 0.8333, 0.2578], ["H", 0.5, 0.3333, 0.2578], ["H", 0.6667, 0.6667, 0.2578], ["H", 0.8333, 0.0, 0.2578], ["H", 0.6667, 0.1667, 0.2578], ["H", 0.8333, 0.5, 0.2578], ["H", 0.0, 0.8333, 0.2578], ["H", 0.0, 0.3333, 0.2578], ["O", 0.8404, 0.1703, 0.6359], ["Sc", 0.1686, 0.4233, 0.7207], ["O", 0.3174, 0.4085, 0.7462], ["Mg", 0.1619, 0.5065, 0.6599], ["O", 0.891, 0.3737, 0.8657], ["O", 0.546, 0.805, 0.9042], ["Sc", 0.6502, 0.0735, 0.7843], ["Mg", 0.6663, 0.1589, 0.9394], ["O", 0.6866, 0.1689, 0.6848], ["Mg", 0.3504, 0.1727, 0.7142], ["Sc", 0.8375, 0.8392, 0.6656], ["O", 0.8378, 0.6731, 0.9642], ["Mg", 0.4655, 0.2953, 0.7973], ["Mg", 0.8351, 0.0171, 0.8299], ["O", 0.328, 0.6577, 0.9634], ["Sc", 0.7446, 0.3106, 0.8329], ["O", 0.0131, 0.1443, 0.8501], ["Mg", 0.8998, 0.5568, 0.8737], ["Sc", 0.0438, 0.3244, 0.8701], ["Sc", 0.4856, 0.5969, 0.7616], ["O", 0.3344, 0.165, 0.6367], ["O", 0.2637, 0.2631, 0.8088], ["O", 0.7855, 0.0919, 0.9106], ["Mg", 0.3582, 0.3291, 0.9434], ["O", 0.1178, 0.5509, 0.7447], ["Mg", 0.2236, 0.6632, 0.835], ["O", 0.094, 0.3457, 0.9126], ["O", 0.3591, 0.1765, 0.7595], ["O", 0.6705, 0.8336, 0.6367], ["Sc", 0.0211, 0.6858, 0.9386], ["O", 0.4349, 0.7391, 0.7424], ["Sc", 0.8417, 0.1604, 0.7162], ["O", 0.9759, 0.0008, 0.9614], ["Mg", 0.0099, 0.1716, 0.6629], ["O", 0.6962, 0.0845, 0.8406], ["O", 0.8334, 0.6697, 0.6362], ["O", 0.7886, 0.0031, 0.7884], ["O", 0.312, 0.4943, 0.6848], ["O", 0.2669, 0.0937, 0.8749], ["O", 0.9946, 0.4978, 0.6362], ["O", 0.0183, 0.5191, 0.9627], ["O", 0.4938, 0.326, 0.6858], ["O", 0.513, 0.4981, 0.9637], ["O", 0.6687, 0.326, 0.962], ["O", 0.1031, 0.6544, 0.7992], ["Sc", 0.9588, 0.1648, 0.9358], ["Sc", 0.0875, 0.6989, 0.7207], ["Mg", 0.9467, 0.4927, 0.773], ["O", 0.4288, 0.9468, 0.7857], ["Sc", 0.4636, 0.92, 0.7219], ["O", 0.3878, 0.8247, 0.8595], ["Sc", 0.2538, 0.9779, 0.7779], ["O", 0.6678, 0.3312, 0.6364], ["Mg", 0.3265, 0.8325, 0.6616], ["O", 0.6558, 0.0641, 0.7402], ["O", 0.1628, 0.3316, 0.6362], ["O", 0.1585, 0.6672, 0.6832], ["O", 0.8489, 0.5981, 0.9115], ["O", 0.2502, 0.8561, 0.7422], ["O", 0.7784, 0.3016, 0.7899], ["O", 0.845, 0.8101, 0.8165], ["Mg", 0.9947, 0.6625, 0.6601], ["Mg", 0.6671, 0.4817, 0.9375], ["O", 0.666, 0.6629, 0.6843], ["O", 0.3513, 0.0106, 0.6894], ["Sc", 0.606, 0.9912, 0.8813], ["O", 0.8369, 0.0125, 0.6861], ["O", 0.2299, 0.5012, 0.8548], ["O", 0.8333, 0.1813, 0.9652], ["O", 0.3336, 0.6692, 0.6365], ["Mg", 0.6788, 0.6105, 0.8268], ["O", 0.1842, 0.1664, 0.6876], ["Sc", 0.8533, 0.8732, 0.7746], ["O", 0.1589, 0.8416, 0.9667], ["Sc", 0.0002, 0.7409, 0.8217], ["O", 0.5366, 0.5019, 0.7953], ["O", 0.4963, 0.9896, 0.9625], ["O", 0.4966, 0.4997, 0.6364], ["Sc", 0.3653, 0.4772, 0.8244], ["O", 0.164, 0.8376, 0.6371], ["O", 0.7009, 0.7149, 0.7487], ["Mg", 0.1693, 0.1075, 0.8392], ["O", 0.5394, 0.2706, 0.8369], ["O", 0.9987, 0.3296, 0.6876], ["O", 0.0031, 0.999, 0.6377], ["O", 0.5247, 0.5911, 0.8515], ["O", 0.3301, 0.154, 0.963], ["Sc", 0.3283, 0.3355, 0.6645], ["O", 0.6629, 0.8325, 0.9653], ["Mg", 0.4876, 0.6669, 0.6671], ["Sc", 0.4702, 0.2356, 0.8803], ["Sc", 0.2891, 0.7213, 0.7716], ["O", 0.0213, 0.2353, 0.7424], ["O", 0.8254, 0.5096, 0.6864], ["Sc", 0.1754, 0.2154, 0.7666], ["O", 0.5147, 0.0933, 0.9029], ["Mg", 0.8102, 0.8215, 0.9453], ["O", 0.1966, 0.8216, 0.9137], ["O", 0.4936, 0.3693, 0.9112], ["Sc", 0.2525, 0.893, 0.8732], ["O", 0.1767, 0.9435, 0.8206], ["O", 0.4976, 0.8459, 0.684], ["Mg", 0.4287, 0.6682, 0.8746], ["O", 0.4979, 0.0029, 0.6359], ["O", 0.0837, 0.7102, 0.8582], ["O", 0.1751, 0.3251, 0.9641], ["O", 0.8148, 0.543, 0.8342], ["O", 0.067, 0.9934, 0.7673], ["O", 0.9733, 0.8005, 0.6919], ["Mg", 0.1785, 0.0017, 0.6645], ["Sc", 0.7915, 0.6475, 0.7185], ["Mg", 0.5074, 0.1652, 0.6634], ["O", 0.9111, 0.6258, 0.7481], ["Mg", 0.1682, 0.4856, 0.9448], ["O", 0.3563, 0.6178, 0.7977], ["Sc", 0.6655, 0.0041, 0.6614], ["Mg", 0.4986, 0.8122, 0.9441], ["Sc", 0.6599, 0.4897, 0.6629], ["Mg", 0.3208, 0.9842, 0.9417], ["Mg", 0.8405, 0.3422, 0.6639]]}, "definitions": "The barrier for holes is the channel's valence edge less the insulator's, and that for electrons is the insulator's conduction edge less the channel's. By our own rule, the glass's valence edge passes over one filled level for every 20 anions, which in oxides usually puts it 0.2 to 0.7 eV under the highest, and with nitrogen can put it further. Its conduction edge passes over up to as many empty levels that are spread over fewer than ten atoms.", "run_times": ["r²SCAN and HSE06 on the channel's crystal (8 atoms): 8 s on 16 vCPUs (Intel Xeon).", "melt, quench and vibrations of the glass with PET-MAD, 6 runs (117 atoms): 1,901 to 2,045 s each on 4 vCPUs (AMD EPYC).", "r²SCAN relaxation of the glass in the DFT code, 6 runs (117 atoms): 92 to 457 s each on 16 vCPUs (AMD EPYC, Intel Xeon).", "levels of the glass in the DFT code, once with HSE06 and twice with dielectric-dependent PBE0, 6 runs (117 atoms): 309 to 605 s each on 16 vCPUs (AMD EPYC, Intel Xeon).", "melt and quench of the insulator on the channel with PET-MAD, 10 runs (288 atoms): 1,220 to 2,086 s each on 16 vCPUs (AMD EPYC, Intel Xeon).", "r²SCAN relaxation of the stack in the DFT code, 10 runs (384 atoms): 201 to 552 s each on 16 vCPUs (Intel Xeon)."]}